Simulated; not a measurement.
{"material": "amorphous SiO₂/largely crystalline HfO₂ with an oxide layer of 50% B and 50% Ba, at 10.9×10¹⁴ cations/cm²", "family": "thinner and thicker dipole layers between amorphous silica and largely crystalline hafnia", "design": {"dopant": "B", "codopant": "Ba", "share": 50, "cations": 12}, "added_cations_1e14_per_cm2": {"B": 5.44, "Ba": 5.44}, "method": "Learned potentials made this structure. NEP89 quenched the two films, and PET-MAD relaxed them, and then, with every mass set to 25 u, melted the middle of the stack at 5000 K, held it at 3200 K for 4.5 ps, cooled it to 1400 K in 9 ps and then to 100 K, and relaxed it. r²SCAN at 500 eV (PAW, Γ point, dipole correction) then relaxed it for up to 12 steps, towards 0.12 eV/Å. Atoms tagged 0 stayed where the potentials put them, and those tagged 2 moved as one body. The undoped stacks' and crystalline oxides' values were calculated beforehand in the DFT code, with the same PAW files. A threshold shift is the vacuum step of a blank, which is the same stack with a layer of HfO₂, less this stack's. The blank's layer has as many cations as this one. What HSE06 adds to the blank is taken from a blank with eight. No cell was tested for whether bonds still join the silica to the hafnia.", "check_against_measurements": "At this dose the method failed its check. With La, Al and Y, mean shifts from the blank were 0.37 V off, where predicting no shift gives 0.29, though the three came out in the measured order. From the stack with no layer, which wasn't the check's zero, they were 0.20 V off. The measured values were interpolated or scaled from other doses, and the other elements and quantities are unchecked at this one. No measured shift was compared for B. No measured shift was compared for Ba.", "limits": "There is no silicon channel, gate metal or fixed charge, and the layer was put at the interface by hand. The potentials have no explicit long-range electrostatics. PET-MAD's energies favour large dipoles more than r²SCAN's do, so it probably exaggerates differences between layers. The slab's free faces can set its gap. The melt's height is fixed by an assumed volume for each oxide, which the added thickness mostly repeats.", "note": "This is one small glass. Its step scatters from glass to glass by 0.6 to 1.2 V, depending on the layer, so only the mean of many is a prediction. A state's shares are as the DFT code divides it among the atoms, and another division would give other shares.", "zero_of_the_shifts": "The blank only adds HfO₂ to HfO₂, which should shift nothing, yet its vacuum step lies 0.41 ± 0.05 V from that of the stack with no layer, for an unknown cause. So the zero of these shifts is unsure by about that much, and those from the blank were mostly more negative than the measured ones.", "threshold_shift_of_all_cells_V": {"mean": -1.171, "standard_error": 0.091, "cells": 126, "mean_from_the_stack_with_no_layer": -0.758}, "r2SCAN": {"vacuum_step_hafnia_less_silica_eV": -0.198, "slab_gap_eV": 4.375, "highest_filled_state_shares": {"Si": 0.0, "O": 0.95, "Hf": 0.04, "Ba": 0.0, "B": 0.01}, "lowest_empty_state_shares": {"Si": 0.17, "O": 0.66, "Hf": 0.07, "Ba": 0.08, "B": 0.03}, "threshold_shift_V": -1.256, "largest_force_left_eV_per_angstrom": 0.109, "dopants": {"B": {"effective_coordination_number": 2.94, "oxygen_bond_angstrom": 1.376, "share_of_its_oxygens_on_Si": 0.44, "share_of_its_oxygens_on_Hf": 0.39}, "Ba": {"effective_coordination_number": 5.46, "oxygen_bond_angstrom": 2.725, "share_of_its_oxygens_on_Si": 0.35, "share_of_its_oxygens_on_Hf": 0.62}}, "Si_O_Si_bridges": 41, "oxygens_on_one_Si": 14, "O_O_bonds": 0}, "structure_from_the_learned_potentials": {"cell_angstrom": [10.5, 10.5, 31.0], "elements": "Si O Si O O O O O O Si O O Si O O O Si O O O Si O O O Si O O O O O Si O Si Si Si Si Si Si O O O O O Si Si O O O Si O O Si O Si Si O O Si O Si O O O O Si O O O O O Si O O O O Hf O O O O Hf O O Hf O Hf Hf O O O O O Hf O Hf O Hf O Hf Hf Hf O Hf O Hf O Hf O Hf O O Hf O O Hf O Hf O O O O O O Hf Hf Hf Hf O O O O Hf O O O O O O O O O Hf O O O Ba O B O O O B B O Ba O Ba O O O O Ba O B B B Ba O Ba O O", "tags": "110101100111101110000000111110101111000111001001001010011001101110010001122221121222121211112112111212122211222112112211121112211222222211112212111111111111111111111111111", "positions_angstrom": [[2.14, 3.744, 14.327], [1.563, 2.325, 15.003], [9.562, 9.841, 6.784], [0.617, 7.518, 11.098], [8.583, 8.67, 6.176], [10.242, 2.514, 12.091], [0.429, 9.795, 15.062], [3.155, 3.699, 8.34], [9.185, 4.072, 6.08], [3.956, 7.009, 11.048], [4.203, 0.566, 9.652], [0.328, 9.696, 12.414], [8.287, 8.278, 9.752], [2.905, 9.26, 8.072], [3.705, 8.43, 10.318], [7.144, 4.667, 10.796], [3.16, 9.762, 9.577], [1.441, 1.63, 7.775], [7.373, 2.01, 6.259], [2.531, 6.176, 7.789], [7.741, 3.559, 6.711], [5.068, 5.57, 8.069], [2.299, 7.861, 5.849], [6.284, 1.317, 8.531], [1.256, 9.494, 13.747], [1.474, 2.84, 10.108], [9.592, 9.278, 9.954], [5.517, 7.117, 11.443], [8.109, 1.005, 13.062], [8.574, 0.166, 7.801], [6.222, 8.48, 11.98], [7.752, 3.458, 8.366], [4.293, 9.7, 13.842], [7.116, 3.265, 9.894], [7.722, 5.033, 12.294], [8.646, 2.201, 12.206], [7.122, 0.737, 7.274], [2.515, 6.272, 6.172], [0.587, 4.054, 7.795], [2.735, 10.203, 13.55], [8.022, 3.577, 12.947], [3.574, 5.711, 10.167], [2.121, 0.061, 5.871], [1.067, 1.28, 6.206], [10.029, 6.31, 11.039], [4.037, 5.784, 5.695], [10.129, 0.573, 5.872], [1.681, 9.974, 10.24], [3.575, 5.255, 8.624], [0.416, 9.106, 7.296], [0.28, 4.908, 10.843], [7.108, 8.424, 6.875], [4.024, 8.085, 14.217], [5.492, 5.781, 6.509], [1.964, 9.177, 6.746], [7.265, 8.912, 10.842], [5.542, 2.643, 10.148], [1.657, 3.068, 8.511], [7.347, 8.009, 8.435], [0.859, 3.502, 11.463], [8.933, 6.789, 9.938], [6.373, 9.893, 6.716], [3.102, 6.803, 12.407], [9.047, 6.018, 12.332], [0.433, 9.148, 10.883], [0.985, 2.749, 5.497], [1.237, 5.369, 5.624], [8.108, 2.244, 10.658], [6.233, 7.219, 6.243], [6.572, 4.59, 6.183], [0.334, 4.105, 6.194], [7.071, 8.14, 13.331], [8.756, 2.398, 15.741], [2.348, 8.104, 23.682], [0.584, 3.171, 25.497], [4.096, 6.991, 23.969], [5.842, 5.584, 23.483], [0.725, 1.496, 21.819], [4.068, 1.464, 21.878], [7.601, 0.364, 25.434], [5.876, 0.208, 21.336], [4.092, 3.175, 25.496], [0.591, 0.362, 25.44], [4.09, 1.74, 23.971], [9.059, 4.56, 16.547], [0.596, 6.988, 23.976], [9.262, 5.439, 21.425], [7.588, 3.174, 25.493], [7.682, 4.332, 21.016], [9.313, 6.749, 19.876], [5.842, 9.3, 19.637], [5.06, 0.109, 14.879], [9.339, 4.324, 25.07], [0.658, 2.645, 17.908], [5.853, 5.274, 21.264], [2.335, 0.328, 23.486], [9.287, 0.261, 21.342], [5.844, 6.782, 19.928], [4.1, 2.79, 20.271], [2.338, 4.323, 25.071], [2.348, 0.055, 21.368], [5.84, 2.855, 23.676], [0.637, 7.972, 20.106], [4.089, 5.615, 25.437], [0.586, 1.737, 23.969], [4.103, 8.423, 25.497], [7.603, 7.968, 20.124], [0.634, 6.71, 21.819], [5.841, 4.325, 25.065], [7.596, 8.424, 25.495], [5.847, 8.108, 23.674], [3.998, 7.996, 20.129], [0.338, 4.23, 21.107], [9.339, 5.584, 23.49], [2.342, 5.333, 21.331], [4.123, 4.181, 21.756], [9.349, 9.576, 25.066], [9.35, 8.105, 23.682], [5.408, 4.159, 19.54], [2.454, 1.362, 19.781], [0.518, 9.47, 21.474], [0.601, 8.42, 25.503], [4.01, 6.705, 21.77], [0.108, 3.158, 16.134], [0.807, 2.599, 19.97], [7.592, 1.74, 23.965], [5.849, 9.573, 25.066], [7.604, 9.451, 21.464], [7.575, 6.764, 21.849], [5.844, 0.331, 23.483], [7.587, 5.616, 25.443], [7.596, 6.991, 23.97], [4.093, 0.364, 25.439], [2.338, 2.852, 23.686], [9.345, 0.33, 23.479], [2.333, 5.579, 23.487], [2.329, 9.206, 19.738], [5.563, 1.425, 19.785], [2.316, 6.712, 19.825], [0.228, 8.411, 18.04], [0.59, 5.612, 25.448], [2.348, 9.573, 25.071], [7.566, 1.414, 21.841], [9.338, 2.858, 23.677], [9.251, 9.326, 19.592], [5.603, 2.6, 14.11], [3.656, 4.052, 14.665], [9.745, 9.41, 18.253], [9.47, 10.366, 17.404], [4.558, 8.241, 18.002], [5.15, 9.626, 12.416], [8.128, 3.603, 16.119], [7.17, 6.946, 14.04], [1.662, 7.861, 13.918], [10.195, 6.886, 15.783], [1.02, 4.728, 15.111], [7.518, 2.717, 18.931], [4.13, 9.448, 21.539], [6.796, 3.703, 16.254], [7.016, 8.186, 17.968], [2.453, 3.925, 19.834], [1.827, 0.052, 17.184], [6.765, 5.748, 13.404], [5.271, 1.46, 9.454], [2.947, 7.531, 13.532], [5.804, 8.644, 18.384], [5.71, 5.985, 16.935], [7.628, 6.997, 15.282], [8.15, 10.185, 15.162], [9.56, 1.579, 19.888], [1.9, 3.763, 12.679]]}, "structure_after_r2SCAN": {"cell_angstrom": [10.5, 10.5, 31.0], "elements": "Si O Si O O O O O O Si O O Si O O O Si O O O Si O O O Si O O O O O Si O Si Si Si Si Si Si O O O O O Si Si O O O Si O O Si O Si Si O O Si O Si O O O O Si O O O O O Si O O O O Hf O O O O Hf O O Hf O Hf Hf O O O O O Hf O Hf O Hf O Hf Hf Hf O Hf O Hf O Hf O Hf O O Hf O O Hf O Hf O O O O O O Hf Hf Hf Hf O O O O Hf O O O O O O O O O Hf O O O Ba O B O O O B B O Ba O Ba O O O O Ba O B B B Ba O Ba O O", "tags": "110101100111101110000000111110101111000111001001001010011001101110010001122221121222121211112112111212122211222112112211121112211222222211112212111111111111111111111111111", "positions_angstrom": [[2.133, 3.632, 14.25], [1.543, 2.192, 14.845], [9.562, 9.841, 6.784], [0.622, 7.419, 11.036], [8.583, 8.67, 6.176], [10.235, 2.401, 12.038], [0.4, 9.725, 15.017], [3.155, 3.699, 8.34], [9.185, 4.072, 6.08], [3.97, 6.969, 11.043], [4.22, 0.525, 9.658], [0.312, 9.572, 12.386], [8.288, 8.224, 9.755], [2.905, 9.26, 8.072], [3.751, 8.381, 10.283], [7.134, 4.623, 10.779], [3.178, 9.72, 9.585], [1.441, 1.63, 7.775], [7.373, 2.01, 6.259], [2.531, 6.176, 7.789], [7.741, 3.559, 6.711], [5.068, 5.57, 8.069], [2.299, 7.861, 5.849], [6.284, 1.317, 8.531], [1.232, 9.391, 13.724], [1.479, 2.78, 10.085], [9.605, 9.207, 9.925], [5.531, 7.044, 11.434], [8.055, 0.909, 12.959], [8.574, 0.166, 7.801], [6.238, 8.4, 11.987], [7.752, 3.458, 8.366], [4.274, 9.609, 13.839], [7.106, 3.232, 9.878], [7.726, 4.961, 12.274], [8.634, 2.111, 12.146], [7.122, 0.737, 7.274], [2.515, 6.272, 6.172], [0.587, 4.054, 7.795], [2.719, 10.083, 13.498], [8.047, 3.498, 12.887], [3.568, 5.676, 10.167], [2.121, 0.061, 5.871], [1.067, 1.28, 6.206], [10.014, 6.228, 11.001], [4.037, 5.784, 5.695], [10.129, 0.573, 5.872], [1.697, 9.894, 10.247], [3.575, 5.255, 8.624], [0.416, 9.106, 7.296], [0.224, 4.808, 10.793], [7.108, 8.424, 6.875], [4.014, 8.0, 14.235], [5.492, 5.781, 6.509], [1.964, 9.177, 6.746], [7.276, 8.852, 10.851], [5.526, 2.619, 10.145], [1.657, 3.068, 8.511], [7.347, 8.009, 8.435], [0.834, 3.42, 11.429], [8.913, 6.725, 9.91], [6.373, 9.893, 6.716], [3.102, 6.774, 12.387], [9.045, 5.953, 12.304], [0.442, 9.053, 10.855], [0.985, 2.749, 5.497], [1.237, 5.369, 5.624], [8.1, 2.193, 10.598], [6.233, 7.219, 6.243], [6.572, 4.59, 6.183], [0.334, 4.105, 6.194], [7.091, 8.036, 13.319], [8.621, 2.303, 15.549], [2.247, 8.09, 23.431], [0.484, 3.157, 25.246], [3.996, 6.977, 23.718], [5.742, 5.57, 23.232], [0.644, 1.504, 21.57], [3.967, 1.464, 21.631], [7.5, 0.35, 25.183], [5.765, 0.208, 21.093], [3.992, 3.161, 25.244], [0.49, 0.348, 25.189], [3.99, 1.726, 23.719], [9.042, 4.428, 16.397], [0.496, 6.974, 23.724], [9.156, 5.449, 21.171], [7.488, 3.16, 25.242], [7.583, 4.34, 20.76], [9.218, 6.77, 19.611], [5.728, 9.306, 19.414], [5.011, 0.035, 14.879], [9.238, 4.309, 24.819], [0.626, 2.565, 17.684], [5.754, 5.281, 21.013], [2.234, 0.313, 23.234], [9.178, 0.263, 21.104], [5.753, 6.78, 19.65], [3.999, 2.801, 20.029], [2.238, 4.309, 24.819], [2.259, 0.064, 21.139], [5.74, 2.841, 23.424], [0.539, 7.991, 19.895], [3.988, 5.6, 25.185], [0.486, 1.723, 23.717], [4.002, 8.409, 25.246], [7.504, 7.991, 19.872], [0.529, 6.709, 21.572], [5.741, 4.31, 24.813], [7.496, 8.409, 25.244], [5.746, 8.093, 23.422], [3.901, 8.009, 19.895], [0.228, 4.251, 20.821], [9.239, 5.569, 23.238], [2.239, 5.338, 21.077], [4.028, 4.182, 21.51], [9.249, 9.562, 24.815], [9.249, 8.091, 23.43], [5.31, 4.169, 19.281], [2.368, 1.363, 19.543], [0.421, 9.477, 21.252], [0.501, 8.406, 25.251], [3.92, 6.697, 21.504], [0.023, 2.978, 15.923], [0.714, 2.593, 19.74], [7.491, 1.725, 23.713], [5.749, 9.559, 24.814], [7.491, 9.45, 21.231], [7.472, 6.77, 21.586], [5.743, 0.317, 23.232], [7.487, 5.602, 25.191], [7.496, 6.976, 23.718], [3.992, 0.35, 25.187], [2.237, 2.837, 23.434], [9.244, 0.316, 23.228], [2.232, 5.565, 23.236], [2.238, 9.214, 19.521], [5.421, 1.407, 19.523], [2.206, 6.721, 19.573], [0.164, 8.496, 17.84], [0.49, 5.598, 25.196], [2.247, 9.559, 24.819], [7.454, 1.42, 21.568], [9.238, 2.844, 23.426], [9.151, 9.353, 19.38], [5.622, 2.499, 14.036], [3.65, 3.92, 14.596], [9.682, 9.485, 18.061], [9.389, 10.468, 17.253], [4.443, 8.287, 17.761], [5.154, 9.53, 12.427], [8.067, 3.53, 15.957], [7.197, 6.838, 14.03], [1.653, 7.766, 13.928], [10.213, 6.752, 15.815], [1.002, 4.592, 15.025], [7.41, 2.657, 18.728], [4.034, 9.439, 21.314], [6.742, 3.687, 16.104], [6.908, 8.249, 17.722], [2.357, 3.935, 19.588], [1.937, 0.016, 17.064], [6.766, 5.655, 13.382], [5.266, 1.432, 9.458], [2.94, 7.461, 13.536], [5.692, 8.687, 18.14], [5.603, 5.92, 16.878], [7.673, 6.88, 15.256], [8.12, 10.066, 15.089], [9.47, 1.588, 19.667], [1.891, 3.71, 12.606]]}, "run_times": ["melt and quench of 2 cells with the learned potential PET-MAD, 64 runs (171 atoms): 2,115 to 7,243 s each on 4 vCPUs (AMD EPYC, Intel Xeon).", "r²SCAN relaxation, 126 runs (171 atoms): 145 to 894 s each on 16 vCPUs (AMD EPYC, Intel Xeon).", "HSE06 single point, 4 runs (171 atoms): 556 to 896 s each on 16 vCPUs (AMD EPYC, Intel Xeon)."]}